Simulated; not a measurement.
{"property": "formation energy and charge levels of a defect in a 2D semiconductor or insulator", "host": "monolayer WSSe (Janus 2H)", "formula": "WSSe", "defect": "Sn on a site of Se", "symbol": "Sn_Se", "series": ["Atoms on a site of Se, in monolayer WSSe, with what is put in changing", "Monolayers with Sn on the site of an anion, with the host changing"], "method": "Plane-wave PAW DFT in our DFT code, on a free-standing monolayer that repeats only in its plane, with no symmetry and no vibrations. r²SCAN+rVV10 made 64 rough relaxations in a cell of 48 sites at one k-point, from different sites, remade bonds, random moves and net spins, and from the lowest neutral shapes among 120 relaxations in a learned potential. The search had no starts from the learned potential PET-MAD. In 3,051 other cases its starts gave a neutral form over 0.1 eV (4% of a typical gap) below the other first starts' in 1.0%, and such a form of another defect in 2.4%. That test covered only neutral states. r²SCAN+rVV10 relaxed the lowest few at each charge in the main cell of 108 sites at Γ, and HSE06, which has no dispersion here, relaxed the lowest few of those, and each charge's shape at the next. r²SCAN+rVV10 also tried HSE06's lowest. rev-vdW-DF2 relaxed only r²SCAN+rVV10's lowest, or failing that HSE06's. Each of these three functionals has its own lattice, which is held. Forces were brought under 0.025 eV/Å. The charges from −2 to +2 were tried. The screened hybrid is a single point on HSE06's structure. It is r²SCAN with a share of exact exchange that follows the sheet's calculated screening, from 7% at short range to 100% at long range. Spin–orbit coupling is only in the values that name it, which are single points with any moment along the normal. Each listed charge's lowest state in the main cell was tested by our DFT code's search for lower electronic states. A charged cell is corrected to a lone defect by our own form of the dielectric-slab correction (after Komsa and others, Phys. Rev. X 4, 031044), with r²SCAN+rVV10's static polarisabilities and the far atoms' potentials.", "lab_check_and_known_error": "This kind missed its lab check for levels, sites and ionisation energies, and passed it for the type of doping. The levels were measured by tunnelling in Mo and W dichalcogenides on substrates, while these sheets are free, and are themselves uncertain by 0.1 to 0.35 eV. With spin–orbit shifts added, HSE06's one-electron levels missed 21 measured depths by 0.30 eV on average (14% of the gap, against a mark of 10%), mostly by being shallower, and ordered 87% of clearly different pairs rightly. Its charge transition levels missed 12 by 0.29 eV (15%), the screened hybrid's by 0.27 (14%), and both ordered only 55% rightly. HSE06 had the measured type of doping in 24 of 26 cases, and the site, shape or spin in 10 of 14, some of them measured on thicker crystals, and two hosts' ionisation energies missed by 3% on average. Before doubtful measurements were set aside those were 25 of 29, 10 of 15 and, for three hosts, 6%. No formation energy was checked against a measurement. In r²SCAN+rVV10, and mostly in Mo and W dichalcogenides, a cell about twice as large moved formation energies and levels by 0.02 eV on average (under 1% of the mean energy or gap), though a shallow carrier's can move by 0.2. In that functional VASP repeated 49 formation energies to 0.02 eV on average (0.7% of their mean size), and 99 levels to under 0.01 eV (0.3% of the gap). In 59 cases from across this kind, a search with three times the starts found an HSE06 state that was over 0.1 eV lower (4% of a typical gap) at 10 of 195 charges, by up to 0.85 eV, though at none in a Mo or W dichalcogenide.", "definitions": "A defect counts as named while its guests stay near their sites and no other atom leaves its own by most of a bond. Other defects of the same atoms, such as swaps, weren't searched in full. Charge transition levels are thermodynamic, between the lowest shapes and spins found at each charge, and include the weakly screened energy of charging a sheet in vacuum. Of the band gaps, only the screened hybrid's and G₀W₀'s have that energy too, so a level just beyond another method's edge (a negative depth) can be inside a free sheet's gap. The screened hybrid's depths can be a few tenths of an eV too large, as its gap is mostly wider than G₀W₀'s and lacks spin–orbit coupling. A substrate or a dielectric would narrow the gap, and make donors and acceptors shallower. A carrier spreads over the cell if its mean weight on the outer half of the atoms is over 60% of that on all. A charge that is only such a carrier isn't counted, and a method that doesn't hold a charge has no value for its levels. A defect that is positive at mid-gap acts as a donor, and one that is negative as an acceptor, while a neutral one may still be a deep trap. There two charges are given where a level lies within 0.1 eV, and a neutral defect's spread carrier counts as given up. The screening length is 2π times the in-plane polarisability. One-electron levels are Kohn–Sham eigenvalues above that method's valence band, aligned by the far atoms with no charge correction. They're among the ten bands on either side of the last filled one, less those that spread over the cell. Without spin or spin–orbit coupling each holds two electrons. HSE06's solid reservoirs have r²SCAN+rVV10's cells, which are scaled to its own minimum unless they hold layers, chains or molecules. In a limit that is rich in one of the host's elements, the monolayer sets the other's, and no further compound is considered. A method in which the monolayer is unstable against its elements has no such limits. Heights count from the bent sheet, and nearest atoms are in Å from the defect's middle, with z along the normal. Moments are Hirshfeld's. A small v is a vacancy.", "notes": ["In HSE06 the level to the charge +2 lies well inside the valence band, and isn't listed.", "In the screened hybrid the charge -2 is stable over less than 0.15 eV, which is within the method's error."], "host_values": {"vacuum": "Energies count from the mean of the two faces' vacuum levels. In HSE06 that of the S face, at positive z, lies 0.74 eV above the Se face's.", "lattice_constants_Å": {"HSE06": [3.222], "r²SCAN+rVV10": [3.234], "rev-vdW-DF2": [3.238]}, "bonds_in_HSE06_Å": {"W–S": [2.41], "W–Se": [2.52]}, "band_gap_eV": {"HSE06": 2.24, "screened hybrid": 2.76, "r²SCAN+rVV10": 1.85, "rev-vdW-DF2": 1.74, "r²SCAN+rVV10 with spin–orbit coupling": 1.58, "G₀W₀ from r²SCAN, on HSE06's structure": 2.54}, "valence_band_from_the_vacuum_eV": {"HSE06": -5.82, "screened hybrid": -6.12, "r²SCAN+rVV10": -5.67, "rev-vdW-DF2": -5.64, "r²SCAN+rVV10 with spin–orbit coupling": -5.43}, "static_screening_length_in_r²SCAN+rVV10_Å": 41.2, "formation_energy_eV_per_formula_unit": {"HSE06": -2.31, "r²SCAN+rVV10": -2.05, "rev-vdW-DF2": -1.95}}, "formation_energy_when_neutral_eV": {"from α-Sn and solid Se (P3_121)": {"HSE06": 3.11, "r²SCAN+rVV10": 3.03, "rev-vdW-DF2": 2.78}}, "charge_with_the_Fermi_level_at_mid_gap": {"HSE06": "0", "screened hybrid": "0", "r²SCAN+rVV10": "0", "rev-vdW-DF2": "0"}, "charges_stable_within_the_gap": {"HSE06": [1, 0, -1], "screened hybrid": [1, 0, -1, -2]}, "charge_transition_levels": [{"transition": "(+1/0)", "from_the_vacuum_eV": {"HSE06": -5.55, "screened hybrid": -5.58, "r²SCAN+rVV10": -5.57, "rev-vdW-DF2": -5.52, "r²SCAN+rVV10 with spin–orbit coupling": -5.54}, "above_the_valence_band_eV": {"HSE06": 0.27, "screened hybrid": 0.54, "r²SCAN+rVV10": 0.09, "rev-vdW-DF2": 0.12, "r²SCAN+rVV10 with spin–orbit coupling": -0.11}, "below_the_conduction_band_eV": {"HSE06": 1.97, "screened hybrid": 2.23, "r²SCAN+rVV10": 1.76, "rev-vdW-DF2": 1.63, "r²SCAN+rVV10 with spin–orbit coupling": 1.69}}, {"transition": "(0/-1)", "from_the_vacuum_eV": {"HSE06": -4.4, "screened hybrid": -4.42, "r²SCAN+rVV10": -4.45, "rev-vdW-DF2": -4.52, "r²SCAN+rVV10 with spin–orbit coupling": -4.44}, "above_the_valence_band_eV": {"HSE06": 1.41, "screened hybrid": 1.69, "r²SCAN+rVV10": 1.21, "rev-vdW-DF2": 1.12, "r²SCAN+rVV10 with spin–orbit coupling": 0.99}, "below_the_conduction_band_eV": {"HSE06": 0.83, "screened hybrid": 1.07, "r²SCAN+rVV10": 0.64, "rev-vdW-DF2": 0.63, "r²SCAN+rVV10 with spin–orbit coupling": 0.59}}, {"transition": "(-1/-2)", "from_the_vacuum_eV": {"HSE06": -3.42, "screened hybrid": -3.44, "r²SCAN+rVV10": -3.47, "rev-vdW-DF2": -3.53, "r²SCAN+rVV10 with spin–orbit coupling": -3.47}, "above_the_valence_band_eV": {"HSE06": 2.39, "screened hybrid": 2.68, "r²SCAN+rVV10": 2.2, "rev-vdW-DF2": 2.11, "r²SCAN+rVV10 with spin–orbit coupling": 1.96}, "below_the_conduction_band_eV": {"HSE06": -0.15, "screened hybrid": 0.09, "r²SCAN+rVV10": -0.34, "rev-vdW-DF2": -0.36, "r²SCAN+rVV10 with spin–orbit coupling": -0.38}}], "agreement_of_the_methods": "HSE06, r²SCAN+rVV10 and rev-vdW-DF2 agree on the sign of the formation energy from the elements, and span 0.33 eV, or 11% of the largest. HSE06, screened hybrid, r²SCAN+rVV10 and rev-vdW-DF2 agree on its charge at mid-gap. From the vacuum, the 4 functionals' (+1/0) levels span 0.06 eV, or 3% of HSE06's gap. From the vacuum, the 4 functionals' (0/-1) levels span 0.12 eV, or 5% of HSE06's gap. From the vacuum, the 4 functionals' (-1/-2) levels span 0.11 eV, or 5% of HSE06's gap.", "states": [{"charge": 1, "method": "HSE06", "net_spin_μB": 1, "structure": "One Sn lies 0.73 Å outwards from a site of Se, with 3 W at 3.04 (×2) and 3.06 Å.", "largest_moments_μB": ["W 0.40", "Sn 0.15", "W 0.11", "W 0.05"], "Bader_charges_e": ["Sn +0.57"], "one_electron_levels_in_the_gap_eV": {"HSE06": ["0.13: up, filled, 59% on W, 15% on S, 15% on Se, 12% on Sn", "0.95: up, empty, 54% on W, 17% on Sn, 15% on Se, 14% on S", "0.98: down, empty, 54% on W, 18% on Sn, 15% on Se, 13% on S", "1.03: down, empty, 54% on W, 18% on Sn, 15% on Se, 13% on S"], "r²SCAN+rVV10 with spin–orbit coupling": ["0.39 (×2): empty", "0.45: empty"]}, "charge_correction_eV": 0.77, "nearest_atoms": ["Sn 0.00 0.00 -2.28", "W 0.08 -1.78 0.18", "W 1.59 0.80 0.18", "W -1.57 0.89 0.19", "Se -1.53 -2.72 -1.56", "Se 1.59 2.67 -1.56", "Se 1.64 -2.75 -1.56", "Se -1.57 2.71 -1.56", "Se 3.21 -0.06 -1.56", "Se -3.15 -0.01 -1.56", "S 0.01 -0.01 1.76"]}, {"charge": 0, "method": "HSE06", "net_spin_μB": 2, "structure": "One Sn lies 0.62 Å outwards from a site of Se, with 3 W at 2.97 Å.", "largest_moments_μB": ["W 0.40", "W 0.40", "W 0.40", "Sn 0.30"], "Bader_charges_e": ["Sn +0.43"], "one_electron_levels_in_the_gap_eV": {"HSE06": ["0.31 (×2): up, filled, 57% on W, 15% on S, 14% on Se, 13% on Sn", "1.31 (×2): down, empty, 54% on W, 18% on Sn, 15% on Se, 13% on S"], "r²SCAN+rVV10 with spin–orbit coupling": ["0.15 (×2): filled", "0.70 (×2): empty"]}, "nearest_atoms": ["Sn 0.00 0.00 -2.19", "W 1.58 0.91 0.15", "W 0.00 -1.82 0.15", "W -1.58 0.91 0.15", "Se -1.59 2.75 -1.58", "Se 1.59 -2.75 -1.58", "Se 3.18 0.00 -1.58", "Se 1.59 2.75 -1.58", "Se -3.18 0.00 -1.58", "Se -1.59 -2.75 -1.58", "S 0.00 0.00 1.69"], "next_states_found": [{"higher_by_eV": {"HSE06": 0.08}, "net_spin_μB": 0, "structure": "One Sn lies 0.63 Å outwards and 0.09 Å sideways from a site of Se, with 3 W at 2.94 and 2.98 (×2) Å."}]}, {"charge": -1, "method": "HSE06", "net_spin_μB": 1, "structure": "One Sn lies 0.53 Å outwards from a site of Se, with 3 W at 2.90 Å.", "largest_moments_μB": ["W 0.34", "W 0.27", "Sn 0.14", "W -0.05"], "Bader_charges_e": ["Sn +0.30"], "one_electron_levels_in_the_gap_eV": {"HSE06": ["0.64 (×2): up, filled, 57% on W, 15% on Sn, 15% on S, 14% on Se", "0.77: down, filled, 56% on W, 16% on Sn, 14% on Se, 13% on S", "1.57: down, empty, 55% on W, 18% on Sn, 15% on Se, 13% on S"], "r²SCAN+rVV10 with spin–orbit coupling": ["0.44: filled", "0.47: filled", "0.55: filled", "0.95: empty"]}, "charge_correction_eV": 0.79, "nearest_atoms": ["Sn 0.00 0.00 -2.12", "W 1.56 0.99 0.12", "W -1.54 1.00 0.12", "W 0.02 -1.83 0.12", "Se 3.16 0.04 -1.59", "Se -3.14 0.05 -1.59", "Se 1.58 2.82 -1.60", "Se -1.57 -2.75 -1.60", "Se -1.57 2.83 -1.60", "Se 1.60 -2.75 -1.60", "S 0.01 0.03 1.64"]}, {"charge": -2, "method": "HSE06", "net_spin_μB": 0, "structure": "One Sn lies 0.44 Å outwards from a site of Se, with 3 W at 2.84 Å.", "Bader_charges_e": ["Sn +0.17"], "one_electron_levels_in_the_gap_eV": {"HSE06": ["0.10: filled, 56% on W, 34% on S, 9% on Se", "0.31: filled, 53% on Sn, 31% on W, 10% on Se, 7% on S", "0.99 (×2): filled, 57% on W, 16% on Sn, 14% on Se, 13% on S"], "r²SCAN+rVV10 with spin–orbit coupling": ["0.06 (×2): filled", "0.77 (×4): filled"]}, "charge_correction_eV": 3.15, "nearest_atoms": ["Sn 0.00 0.00 -2.05", "W 0.00 -1.86 0.09", "W -1.61 0.93 0.10", "W 1.62 0.93 0.09", "Se 1.60 -2.77 -1.61", "Se 1.60 2.77 -1.61", "Se -3.20 0.00 -1.61", "S 0.00 0.00 1.59", "Se -1.60 2.77 -1.61", "Se 3.20 0.00 -1.61", "Se -1.60 -2.77 -1.61"]}], "run_times": ["r²SCAN+rVV10 single point in our DFT code (48 atoms): 16 s on 4 vCPUs (AMD EPYC).", "r²SCAN+rVV10 rough relaxations of the search, up to eight in turn, in our DFT code, 15 runs (48 atoms): 41 to 1,237 s each on 4 vCPUs (AMD EPYC 9755).", "relaxations with a learned potential, and not DFT (48 atoms): 7 s on one shared H100.", "r²SCAN+rVV10 single point in our DFT code, 7 runs (108 atoms): 33 to 141 s each on 16 vCPUs (AMD EPYC, AMD EPYC 9755).", "r²SCAN+rVV10 relaxation in our DFT code, 7 runs (108 atoms): 96 to 225 s each on 16 vCPUs (AMD EPYC 9755).", "HSE06 single point in our DFT code (108 atoms): 14 s on one H200.", "HSE06 relaxation in our DFT code, 11 runs (108 atoms): 13 to 24 s each on one H100.", "HSE06 search for a lower electronic state in our DFT code, 6 runs (108 atoms): 36 to 82 s each on one H100.", "r²SCAN+rVV10 search for a lower electronic state in our DFT code, 6 runs (108 atoms): 392 to 764 s each on 16 vCPUs (AMD EPYC 9755).", "screened hybrid single point in our DFT code (108 atoms): 34 s on one H200.", "screened hybrid single point with a search for a lower electronic state in our DFT code, 5 runs (108 atoms): 40 to 115 s each on one H100.", "rev-vdW-DF2 single point in our DFT code (108 atoms): 26 s on 16 vCPUs (AMD EPYC).", "rev-vdW-DF2 relaxation with a search for a lower electronic state in our DFT code, 5 runs (108 atoms): 91 to 335 s each on 16 vCPUs (AMD EPYC 9755).", "r²SCAN+rVV10 spin–orbit single point in our DFT code (108 atoms): 15 s on one H200.", "r²SCAN+rVV10 spin–orbit single point with a search for a lower electronic state in our DFT code, 5 runs (108 atoms): 21 to 42 s each on one H100."]}